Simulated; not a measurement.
{"formula": "CoNb2Se4S2", "space_group": "C2/m", "property": "magnetic ground state among collinear orders", "method": {"name": "r²SCAN+rVV10", "program": "dft", "known_error": "On metals of V to Ni other than oxides and halides in our tests, it told rightly whether a magnet has a net moment or is an antiferromagnet in 82 of 96, made strong magnets' net moments 14% too large on average, and gave moments to 13 of 22 that have no magnetic order. Its competing phases and elements may have used any of our builds. Put on one zero, their energies agreed within 0.13 meV per atom in nine of ten, but about one magnetic run in fifty ended in another state."}, "notes": ["The moments are spins alone, and a site's is that within a sphere whose radius is about 0.4 of its atom's shortest bond.", "Plain r²SCAN's moments in the antiferromagnetic metals that we tested were about right where the measured ones are large, but 1 to 2 μB too high where those are about 2 μB or less. Plain r²SCAN also gives moments, small or large, to many metals that have no magnetic order.", "Without a U, r²SCAN+rVV10 can turn an insulating sulfide or selenide with moments into a metal, as r²SCAN did GaV₄S₈ in our tests, though most such metals had no gap in HSE06 either."], "caution": "Some of these results are doubtful; see the notes after them.", "values": {"magnetic_order": "antiferromagnetic", "kind_of_order_is_decided_in_this_method": false, "net_moment_μB_per_formula_unit": 0.0, "site_moments_μB": {"Co": [1.17, -1.17], "Nb": [0.16, -0.16]}, "list_of_orders": [{"order": "the ground state's order (spins opposed in none of the Co–Co pairs at 3.33 Å, all at 6.42 Å and none at 9.34 Å)", "energy_meV_per_magnetic_atom": -2.3}, {"order": "spins opposed in none of the Co–Co pairs at 3.33 Å, half at 6.42 Å and none at 9.34 Å", "energy_meV_per_magnetic_atom": -0.7}, {"order": "spins opposed in none of the Co–Co pairs at 3.33 Å, all at 6.42 Å and half at 9.34 Å", "energy_meV_per_magnetic_atom": -0.5}, {"order": "parallel spins", "energy_meV_per_magnetic_atom": 0}, {"order": "spins opposed in all of the Co–Co pairs at 3.33 Å, half at 6.42 Å and half at 9.34 Å", "energy_meV_per_magnetic_atom": 62}]}, "structure": {"cell": {"a": 12.403, "b": 3.331, "c": 10.046, "beta": 116.2}, "sites": [["Co", "2a", 0, 0, 0], ["Nb", "4i", 0.327, 0, 0.7187], ["Se", "4i", 0.0042, 0, 0.7701], ["Se", "4i", 0.3415, 0, 0.4557], ["S", "4i", 0.1964, 0, 0.1145]], "relaxed_in": "r²SCAN+rVV10", "starting_structure": "a calculated one from the Open Quantum Materials Database"}, "ground_state": {"method": "r²SCAN+rVV10", "program": "dft", "energy_above_hull_meV_per_atom": 76}, "notes_on_the_results": {"notes": ["By their coarse meshes of k-points, the list's energies can be several meV off.", "The magnetic order is undecided, since the lowest states are too close to rank with confidence. One of them has a net moment of 0.7 μB per formula unit, and the values are for another. Spins are parallel out to 3.33 Å, and opposed in all of the Co–Co pairs at 6.42 Å and in none at 6.66 Å.", "This is the lowest state found from 18 collinear starts. The list's distances and energies, per Co, are from rougher runs with fewer k-points, on the structure relaxed from parallel spins. With the full k-points, and relaxed only where that promised a gain, this state lies 1.5 meV per Co below parallel spins. Relaxing this order promised next to no gain, so its structure is the one to which the parallel start relaxed. The list leaves out further states, from +1.5 up."]}}